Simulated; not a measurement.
{"material": "amorphous SiO₂/largely crystalline HfO₂ with an oxide layer of 75% Ba and 25% La", "family": "dipole layers between amorphous silica and largely crystalline hafnia", "design": {"dopant": "Ba", "codopant": "La", "share": 25}, "added_cations_1e14_per_cm2": {"Ba": 5.44, "La": 1.81}, "method": "Learned potentials made this structure. NEP89 quenched the two films, and PET-MAD relaxed them, and then, with every mass set to 25 u, melted the middle of the stack at 5000 K, held it at 3200 K for 4.5 ps, cooled it to 1400 K in 9 ps and then to 100 K, and relaxed it. r²SCAN at 500 eV (PAW, Γ point, dipole correction) then relaxed it for up to 12 steps, towards 0.12 eV/Å. Atoms tagged 0 stayed where the potentials put them, and those tagged 2 moved as one body. The undoped stacks' and crystalline oxides' values were calculated beforehand in the DFT code, with the same PAW files. A threshold shift is the vacuum step of a blank, which is the same stack with a layer of HfO₂, less this stack's.", "check_against_measurements": "This method missed its check: for six elements, differences between mean shifts were 0.32 V off, where 0.25 was allowed and predicting no change gives 0.44. That supports a large change's direction, and not its size. The other quantities are unchecked. No measured shift was compared for Ba.", "limits": "There is no silicon channel, gate metal or fixed charge, and the layer was put at the interface by hand. The potentials have no explicit long-range electrostatics. PET-MAD's energies favour large dipoles more than r²SCAN's do, so it probably exaggerates differences between layers. The slab's free faces can set its gap. The melt's height is fixed by an assumed volume for each oxide, which the added thickness mostly repeats.", "note": "This is one small glass. Its step scatters from glass to glass by 0.6 to 1.2 V, depending on the layer, so only the mean of many is a prediction. A state's shares are as the DFT code divides it among the atoms, and another division would give other shares.", "zero_of_the_shifts": "The blank only adds HfO₂ to HfO₂, which should shift nothing, yet its vacuum step lies 0.26 ± 0.05 V from that of the stack with no layer, for an unknown cause. So the zero of these shifts is unsure by about that much, and those from the blank were mostly more negative than the measured ones.", "threshold_shift_of_all_cells_V": {"mean": -1.266, "standard_error": 0.076, "cells": 128, "mean_from_the_stack_with_no_layer": -1.001}, "r2SCAN": {"vacuum_step_hafnia_less_silica_eV": -0.539, "slab_gap_eV": 4.199, "highest_filled_state_shares": {"O": 0.95, "Si": 0.0, "Hf": 0.03, "La": 0.01, "Ba": 0.01}, "lowest_empty_state_shares": {"O": 0.38, "Si": 0.0, "Hf": 0.62, "La": 0.0, "Ba": 0.0}, "threshold_shift_V": -0.468, "largest_force_left_eV_per_angstrom": 0.077, "dopants": {"Ba": {"effective_coordination_number": 5.83, "oxygen_bond_angstrom": 2.726, "share_of_its_oxygens_on_Si": 0.43, "share_of_its_oxygens_on_Hf": 0.64}, "La": {"effective_coordination_number": 5.99, "oxygen_bond_angstrom": 2.455, "share_of_its_oxygens_on_Si": 0.36, "share_of_its_oxygens_on_Hf": 0.73}}, "Si_O_Si_bridges": 43, "oxygens_on_one_Si": 10, "O_O_bonds": 0}, "structure_from_the_learned_potentials": {"cell_angstrom": [10.5, 10.5, 30.0], "elements": "O Si O Si O O O O O O Si O Si O O O O Si O Si O O O Si O O Si O O O O Si Si Si O O Si O Si O O O O O O O Si Si Si O Si O Si Si O Si O O O O Si O Si Si O O O O O O Si O O Hf O O Hf Hf Hf Hf O Hf O O Hf O Hf Hf Hf Hf O Hf O O O Hf O O Hf Hf O O O O O O O O O O O Hf Hf O O O O O Hf O Hf Hf O Hf Hf O O O Hf O O O O O O O Hf O O O O O O O La Ba O O O O O O La Ba O Ba Ba O Ba O Ba", "tags": "01110011101001001010010001100110000011100011000111010000011110111111101121121222211212222111122112211222212212121121222121121112222112111112121111111111111111111", "positions_angstrom": [[3.092, 1.121, 7.8], [0.902, 9.411, 10.561], [5.301, 5.297, 10.002], [6.403, 8.509, 11.291], [2.183, 6.984, 6.008], [3.866, 6.94, 8.049], [2.107, 2.013, 9.995], [10.318, 8.263, 10.146], [8.924, 8.563, 13.876], [9.058, 6.115, 8.718], [3.592, 9.514, 11.905], [5.565, 9.463, 7.641], [1.804, 0.98, 8.765], [0.29, 5.848, 10.774], [3.583, 2.873, 5.986], [0.832, 9.074, 6.647], [8.615, 1.643, 10.531], [8.568, 6.41, 7.207], [3.923, 0.449, 11.186], [7.041, 9.083, 8.203], [3.903, 4.361, 8.283], [0.081, 0.12, 11.218], [1.005, 6.893, 8.32], [4.42, 4.039, 6.768], [9.868, 6.897, 6.318], [6.832, 7.094, 11.867], [8.003, 9.839, 13.562], [9.535, 0.22, 5.639], [8.294, 2.97, 8.268], [10.359, 2.541, 12.355], [2.085, 6.547, 12.819], [8.001, 0.454, 6.172], [0.483, 0.132, 6.374], [3.167, 1.306, 6.194], [6.786, 10.088, 5.434], [8.024, 4.979, 6.585], [1.774, 5.666, 11.537], [1.223, 3.127, 14.633], [9.008, 5.758, 16.643], [7.524, 7.674, 7.449], [7.779, 2.079, 5.993], [0.487, 0.898, 7.82], [6.981, 8.906, 9.808], [9.401, 6.405, 18.112], [7.997, 10.326, 7.701], [5.934, 3.531, 6.975], [3.774, 6.914, 6.405], [7.67, 2.67, 9.749], [3.216, 1.909, 11.22], [2.05, 8.974, 11.625], [7.532, 3.424, 6.917], [4.327, 3.126, 11.205], [3.947, 5.738, 9.156], [5.308, 9.598, 6.044], [4.627, 8.132, 5.693], [0.841, 7.464, 6.796], [4.285, 0.281, 5.627], [6.061, 2.425, 9.457], [4.731, 8.506, 11.271], [1.79, 9.959, 9.345], [9.584, 1.252, 11.776], [4.343, 5.45, 5.94], [10.38, 6.758, 9.484], [5.615, 3.729, 10.392], [7.234, 3.865, 10.866], [1.768, 4.154, 12.075], [2.451, 1.848, 12.657], [2.833, 5.899, 10.309], [6.83, 9.642, 12.406], [1.712, 0.873, 5.562], [1.294, 2.951, 13.068], [8.828, 0.644, 13.039], [3.652, 3.078, 22.56], [4.532, 7.44, 17.096], [3.441, 1.149, 16.539], [8.853, 8.325, 24.514], [2.992, 6.441, 20.445], [10.149, 3.073, 24.142], [2.238, 8.326, 23.041], [4.901, 3.074, 24.144], [6.373, 10.074, 22.752], [6.378, 10.206, 19.724], [4.736, 5.708, 16.186], [8.902, 6.573, 22.556], [9.315, 10.207, 20.463], [8.852, 1.327, 24.514], [10.149, 6.573, 24.142], [10.151, 10.073, 24.143], [7.486, 1.324, 23.039], [6.427, 4.569, 15.945], [2.402, 8.311, 20.987], [4.37, 3.403, 20.51], [1.348, 6.465, 19.255], [8.901, 10.073, 22.557], [3.604, 8.327, 24.518], [9.671, 6.331, 20.135], [5.789, 3.242, 19.115], [3.603, 4.83, 24.518], [2.237, 4.827, 23.042], [6.152, 6.969, 20.072], [8.26, 10.112, 18.777], [0.794, 4.824, 24.564], [3.603, 1.327, 24.517], [8.853, 4.826, 24.515], [1.124, 6.576, 22.753], [5.315, 8.619, 15.748], [8.903, 3.074, 22.556], [6.046, 8.323, 24.562], [4.759, 1.039, 20.008], [6.375, 3.073, 22.753], [5.879, 0.23, 17.795], [4.901, 10.073, 24.143], [4.74, 1.907, 17.893], [4.933, 8.891, 20.275], [6.045, 1.324, 24.565], [0.593, 3.073, 18.151], [1.124, 3.074, 22.755], [1.124, 10.076, 22.754], [7.488, 4.824, 23.039], [10.315, 1.354, 20.156], [2.236, 1.325, 23.043], [1.079, 8.298, 18.268], [7.421, 8.466, 20.864], [7.486, 8.324, 23.039], [3.263, 10.135, 20.416], [4.958, 5.3, 20.741], [7.541, 0.958, 20.877], [3.652, 10.075, 22.559], [4.9, 6.573, 24.142], [6.373, 6.574, 22.752], [3.653, 6.577, 22.558], [2.446, 4.532, 20.933], [6.387, 7.708, 18.234], [0.795, 8.324, 24.566], [10.222, 8.425, 19.967], [2.341, 1.41, 20.972], [1.139, 2.957, 20.011], [7.733, 5.707, 20.264], [6.507, 4.723, 14.065], [0.795, 1.323, 24.566], [8.312, 4.267, 16.809], [6.045, 4.823, 24.564], [2.505, 7.626, 16.851], [10.3, 4.493, 20.424], [7.872, 8.86, 16.719], [4.737, 6.638, 13.458], [7.315, 10.371, 14.937], [2.158, 9.881, 18.752], [5.665, 2.765, 16.313], [3.712, 9.48, 13.502], [7.7, 6.522, 15.99], [3.162, 3.047, 18.938], [4.97, 0.273, 15.042], [0.942, 8.123, 14.505], [4.184, 6.763, 18.966], [0.934, 1.131, 16.655], [8.566, 5.73, 13.007], [10.27, 5.888, 15.645], [8.316, 3.097, 19.267], [10.418, 9.06, 16.863], [1.914, 4.74, 16.691]]}, "structure_after_r2SCAN": {"cell_angstrom": [10.5, 10.5, 30.0], "elements": "O Si O Si O O O O O O Si O Si O O O O Si O Si O O O Si O O Si O O O O Si Si Si O O Si O Si O O O O O O O Si Si Si O Si O Si Si O Si O O O O Si O Si Si O O O O O O Si O O Hf O O Hf Hf Hf Hf O Hf O O Hf O Hf Hf Hf Hf O Hf O O O Hf O O Hf Hf O O O O O O O O O O O Hf Hf O O O O O Hf O Hf Hf O Hf Hf O O O Hf O O O O O O O Hf O O O O O O O La Ba O O O O O O La Ba O Ba Ba O Ba O Ba", "tags": "01110011101001001010010001100110000011100011000111010000011110111111101121121222211212222111122112211222212212121121222121121112222112111112121111111111111111111", "positions_angstrom": [[3.092, 1.121, 7.8], [0.855, 9.395, 10.445], [5.278, 5.277, 10.022], [6.333, 8.519, 11.223], [2.183, 6.984, 6.008], [3.866, 6.94, 8.049], [2.062, 2.042, 9.96], [10.226, 8.301, 10.03], [8.723, 8.472, 13.752], [9.058, 6.115, 8.718], [3.5, 9.462, 11.757], [5.565, 9.463, 7.641], [1.804, 0.98, 8.765], [0.26, 5.893, 10.758], [3.583, 2.873, 5.986], [0.832, 9.074, 6.647], [8.482, 1.527, 10.472], [8.568, 6.41, 7.207], [3.82, 0.427, 11.095], [7.041, 9.083, 8.203], [3.903, 4.361, 8.283], [0.08, 0.133, 11.095], [1.005, 6.893, 8.32], [4.42, 4.039, 6.768], [9.868, 6.897, 6.318], [6.757, 7.107, 11.783], [7.888, 9.806, 13.463], [9.535, 0.22, 5.639], [8.294, 2.97, 8.268], [10.258, 2.53, 12.172], [2.028, 6.481, 12.804], [8.001, 0.454, 6.172], [0.483, 0.132, 6.374], [3.167, 1.306, 6.194], [6.786, 10.088, 5.434], [8.024, 4.979, 6.585], [1.734, 5.648, 11.495], [0.993, 3.135, 14.473], [8.635, 5.569, 16.337], [7.524, 7.674, 7.449], [7.779, 2.079, 5.993], [0.487, 0.898, 7.82], [6.997, 8.924, 9.787], [8.893, 6.278, 17.798], [7.997, 10.326, 7.701], [5.934, 3.531, 6.975], [3.774, 6.914, 6.405], [7.614, 2.636, 9.721], [3.154, 1.9, 11.193], [1.98, 8.859, 11.472], [7.532, 3.424, 6.917], [4.3, 3.082, 11.211], [3.947, 5.738, 9.156], [5.308, 9.598, 6.044], [4.627, 8.132, 5.693], [0.841, 7.464, 6.796], [4.285, 0.281, 5.627], [6.005, 2.437, 9.412], [4.668, 8.507, 11.103], [1.801, 9.94, 9.271], [9.519, 1.193, 11.675], [4.343, 5.45, 5.94], [10.359, 6.773, 9.462], [5.581, 3.706, 10.41], [7.212, 3.819, 10.85], [1.708, 4.109, 11.938], [2.346, 1.825, 12.6], [2.811, 5.898, 10.284], [6.704, 9.692, 12.311], [1.712, 0.873, 5.562], [1.17, 2.936, 12.928], [8.851, 0.537, 12.967], [3.154, 2.972, 22.179], [4.237, 7.335, 16.795], [3.061, 1.057, 16.17], [8.355, 8.219, 24.133], [2.56, 6.323, 20.075], [9.652, 2.967, 23.762], [1.74, 8.22, 22.661], [4.404, 2.968, 23.763], [5.875, 9.968, 22.371], [5.926, 10.042, 19.34], [4.44, 5.603, 15.878], [8.404, 6.467, 22.176], [8.859, 10.098, 20.112], [8.355, 1.221, 24.133], [9.652, 6.467, 23.761], [9.653, 9.967, 23.762], [6.989, 1.218, 22.658], [6.073, 4.374, 15.612], [1.922, 8.208, 20.574], [3.91, 3.281, 20.168], [0.924, 6.342, 18.872], [8.404, 9.967, 22.176], [3.106, 8.221, 24.137], [9.218, 6.219, 19.808], [5.324, 3.163, 18.761], [3.105, 4.724, 24.137], [1.739, 4.721, 22.662], [5.711, 6.793, 19.771], [7.819, 9.973, 18.428], [0.296, 4.718, 24.184], [3.105, 1.221, 24.136], [8.355, 4.72, 24.134], [0.627, 6.47, 22.372], [5.114, 8.445, 15.432], [8.406, 2.968, 22.175], [5.548, 8.217, 24.181], [4.331, 0.925, 19.657], [5.877, 2.967, 22.373], [5.398, 0.092, 17.435], [4.403, 9.967, 23.762], [4.286, 1.794, 17.58], [4.45, 8.756, 19.885], [5.548, 1.218, 24.184], [0.136, 2.973, 17.81], [0.626, 2.968, 22.374], [0.626, 9.97, 22.373], [6.99, 4.718, 22.658], [9.853, 1.242, 19.823], [1.739, 1.219, 22.662], [0.735, 8.245, 18.01], [6.947, 8.334, 20.513], [6.989, 8.218, 22.658], [2.826, 10.042, 20.065], [4.515, 5.156, 20.468], [7.072, 0.818, 20.495], [3.154, 9.969, 22.178], [4.403, 6.467, 23.762], [5.876, 6.468, 22.371], [3.155, 6.471, 22.177], [1.984, 4.428, 20.55], [6.002, 7.598, 17.954], [0.297, 8.218, 24.185], [9.78, 8.312, 19.629], [1.899, 1.32, 20.603], [0.683, 2.844, 19.652], [7.281, 5.547, 19.944], [6.188, 4.505, 13.738], [0.297, 1.217, 24.186], [7.962, 4.071, 16.47], [5.548, 4.717, 24.184], [2.209, 7.62, 16.594], [9.854, 4.397, 20.07], [7.61, 8.626, 16.445], [4.645, 6.656, 13.32], [7.2, 10.349, 14.821], [1.72, 9.904, 18.407], [5.302, 2.584, 15.992], [3.558, 9.42, 13.342], [7.339, 6.303, 15.616], [2.709, 2.925, 18.577], [4.805, 0.209, 14.87], [0.768, 8.104, 14.32], [3.799, 6.527, 18.61], [0.542, 1.061, 16.294], [8.39, 5.608, 12.942], [9.93, 5.761, 15.394], [7.86, 2.966, 18.948], [10.088, 8.936, 16.594], [1.61, 4.705, 16.498]]}, "run_times": ["melt and quench of 2 cells with the learned potential PET-MAD, 64 runs (161 atoms): 2,527 to 5,559 s each on 4 vCPUs (AMD EPYC, Intel Xeon).", "r²SCAN relaxation, 128 runs (161 atoms): 138 to 1,475 s each on 16 vCPUs (AMD EPYC, Intel Xeon).", "HSE06 single point, 4 runs (161 atoms): 414 to 770 s each on 16 vCPUs (AMD EPYC, Intel Xeon)."]}